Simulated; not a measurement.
{"formula": "Sr2InGa", "space_group": "P4/mmm", "property": "Bader charges", "method": {"name": "r²SCAN, with Bader's analysis of the density", "program": "our DFT code", "known_error": "In our tests on over 100 crystals, our DFT code's and VASP's mean charges of an element differed by 0.01 e in the median, and by about 0.3 e at most, in perchlorates, where our DFT code's match a calculation with all the electrons."}, "notes": ["A Bader charge is not an oxidation state: in a salt it's usually smaller, and in an alloy it also counts how the atoms share the space.", "Our own script averages the atoms' charges, and gives any maximum of the density on a bond between two like atoms of a non-metal or metalloid to those atoms.", "Electrons between the atoms, as in an electride, count as an atom's unless the density has a maximum there."], "caution": "The crystal's structure or ground state is in some doubt; see the notes after the results.", "structure": {"cell": {"a": 5.64, "c": 3.992}, "sites": [["Sr", "2e", 0, 0.5, 0.5], ["In", "1a", 0, 0, 0], ["Ga", "1c", 0.5, 0.5, 0]], "relaxed_in": "r²SCAN", "starting_structure": "a calculated one from the Alexandria database"}, "values": {"mean_charges_e": {"Sr": 1.28, "In": -1.3, "Ga": -1.26}, "mean_basin_volumes_Å3": {"Sr": 21.7, "In": 43.6, "Ga": 40.1}}, "ground_state": {"method": "r²SCAN", "program": "our DFT code", "energy_above_hull_meV_per_atom": 78, "magnetic_order": "antiferromagnetic"}, "notes_on_the_results": {"notes": ["The remaining notes are on the crystal's structure and ground state.", "Only some starts reach its moments, and DFT often gives such a metal moments that the real one lacks, so this one's may not be real."]}, "run_times": {"this_property": ["Our DFT code, r²SCAN single point with Bader charges, 2 runs (8 atoms, 864 k-points, spin-polarised): 39 to 61 s each on 16 vCPUs (Intel Xeon)."]}}